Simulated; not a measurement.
{"formula": "MoNi", "space_group": "Cmcm", "property": "optical response and colour of a metal", "method": {"name": "r²SCAN", "program": "dft", "known_error": "In our tests on 21 metals, its reflectance near 633 nm missed the measured one by 4 percentage points in the median, but by 19 to 28 in copper, TiN and AuAl₂, and in an earlier test by 38 in VN."}, "notes": ["The spectrum is that of independent particles, without local fields or spin–orbit coupling. The free electrons' damping isn't calculated, but taken as 0.1 eV. The transitions between bands are smeared by 0.1 eV, and their lifetimes, which would smooth peaks and dips, are left out.", "A reflectance is a flat surface's at normal incidence, and the colour is that of its mirror reflection in daylight. They and ε are means over polarisations. The film is free-standing and has that mean ε, and the sunlight is AM1.5G. The sphere is far smaller than the wavelength, and a value for a range is a mean over photon energy. The dip is the lowest clear local minimum from 390 to 750 nm, and its place is only rough.", "The lowest plasmon is taken as the first energy at which ε₁ rises through zero with an ε₂ under 2, or under 5 if that zero is sharp. The strongest peak of energy loss can lie far higher. Over 8 eV ε₁ often grazes zero, so the plasmon can be many eV wide, and another zero could have counted. Its energy hasn't been tested against measurement."], "structure": {"cell": {"a": 2.56, "b": 9.863, "c": 4.087}, "sites": [["Mo", "4c", 0, 0.165, 0.25], ["Ni", "4c", 0, 0.4341, 0.25]], "relaxed_in": "r²SCAN", "starting_structure": "a calculated one from the Alexandria database"}, "values": {"unscreened_plasma_energy_of_free_electrons_eV": 5.7, "least_unscreened_plasma_energy_over_polarisations_eV": 3.85, "polarisation_of_plasmon_and_onset": "along a", "lowest_plasmon_eV": 15.55, "interband_onset_eV": null, "reflectance_percent": {"450 nm": 65, "550 nm": 64, "633 nm": 64, "650 nm": 64}, "permittivity_at_633_nm": {"ε1": 1.9, "ε2": 40}, "dip_in_reflectance": {"wavelength_nm": 750, "reflectance_percent": 62}, "interband_ε2": {"0.5 eV": 75, "0.75 eV": 68, "1 eV": 47, "1.25 eV": 41, "1.5 eV": 38, "2 eV": 39, "3 eV": 28, "5 eV": 10}, "colour_CIELAB": {"L*": 84, "a*": 1, "b*": -1, "C*": 1}, "sunlight_absorbed_by_an_opaque_piece_percent": 34, "daylight_through_a_10_nm_film_percent": 10, "width_of_hyperbolic_range_eV": 0.0, "absorption_of_a_small_sphere_in_water_um2_per_um3": {"400 to 700 nm": 7.5, "700 to 1350 nm": 3.3}, "mean_interband_ε2_from_800_to_2500_nm": 52}, "ground_state": {"method": "r²SCAN", "program": "dft", "energy_above_hull_meV_per_atom": 58, "magnetic_order": "none"}, "notes_on_the_results": {"notes": ["The free electrons' plasma energy is 5.70 eV (6.8 along a, 3.8 along b and 6.0 along c). The plasmon is given for light polarised along a, where the crystal conducts best. With the transitions between bands, the lowest plasmon lies at 15.55 eV, where that polarisation's ε₁ rises through zero and ε₂, with the free electrons' part, is 1.4.", "For light polarised along a, the ε₂ of the transitions between bands is already over 1 at 0.3 eV, the lowest energy that is looked at, so no onset is given. A clear window, in which it stays under 1 just above the plasmon, is looked for only where the plasmon lies under 5 eV.", "At 633 nm, by axis, ε is −12 + 39i along a, 8.5 + 48i along b and 9.0 + 34i along c. Depending on the polarisation, it reflects 69% along a, 64% along b and 59% along c, a contrast of 11 points by the unrounded values.", "The absorption of a small sphere of it in water has no strong, clear peak between 0.5 and 5 eV, but rises to 47 μm² per μm³ by 5 eV. The sphere's plasmon needs ε₁ near −3.5 and a small ε₂.", "From 0.58 eV to 2.46 eV, ε₁ is negative for one polarisation and positive for another. But to count as hyperbolic it has to be larger in size than ε₂ in both, and no such range is 0.05 eV wide. Within that stretch it comes nearest at 1.09 eV, where ε is −34 + 58i along a, 18 + 48i along b and −8.3 + 34i along c.", "The remaining notes are on the crystal's structure and ground state.", "Another structure of this formula, one built by analogy with a form of MoCo, in space group R-3m, lies 14 meV per atom below the crystal."]}, "run_times": {"this_property": ["r²SCAN single point with independent-particle optics (4 atoms, 1,296 k-points, 71 bands, k·p interpolation between the k-points): 94 s on 4 vCPUs (Intel Xeon)."]}}